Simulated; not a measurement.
{"formula": "GaAs", "space_group": "F-43m", "property": "point defect", "of": {"defect": "F on As's site"}, "method": {"name": "HSE06 supercell at one k-point, with the atoms relaxed from where r²SCAN left them after a search in PBEsol, and corrected for its size, with r²SCAN's changes of energy in a larger supercell of 128 atoms", "program": "VASP 6.6.1, with our DFT code for the band gap and the permittivities, and pydefect 0.10.1 for the correction", "known_error": "This sort of defect wasn't checked systematically, but donors' levels deeper than 0.1 eV were 0.3 eV from measured ones on average, and anion vacancies' 0.5 eV; those tests had no larger supercell and no relaxation in the hybrid. This method failed a later check on impurities of many sorts, though it would have passed without the cases in Ge. It missed 11 of 52 measured levels, and we allowed at most a fifth. With each missed one put at a band edge, it was off by 17% of the gap on average, and a guess of mid-gap by 24%. That leaves out 54 more, which it hadn't settled or hadn't been run for. Of the 33 in hosts other than Ge it missed 2, and was off by 9%, against that guess's 24%."}, "notes": ["Only the nearest neighbours are listed, so longer bonds may be left out."], "structure": {"cell": {"a": 5.666}, "sites": [["Ga", "4a", 0, 0, 0], ["As", "4c", 0.25, 0.25, 0.25]], "relaxed_in": "r²SCAN", "starting_structure": "a measured one from the Crystallography Open Database"}, "values": {"host_band_gap_eV": 1.35}, "ground_state": {"method": "r²SCAN", "program": "our DFT code", "energy_above_hull_meV_per_atom": 0, "magnetic_order": "none"}, "notes_on_the_results": {"notes": ["Charges from +2 to −4 were calculated, in a supercell of 54 atoms whose images lie 12.0 Å apart. There, at one mean-value k-point, away from Γ, VASP relaxed 24 defect structures with PBEsol, and then, with r²SCAN, the best at each charge that the defect held. A relaxation stops, often at its first step in the second functional, once it is predicted to gain under 4 meV more in the first or 8 meV in the second, and that gain is counted. One that runs out of steps may have up to 50 meV left. The size correction (after Kumagai and Oba) uses a static permittivity of 13.6.", "VASP then relaxed the perfect cell and seven of the defect's structures in HSE06, on the same lattice. The perfect cell's atoms hardly moved. The valence-band top is the perfect cell's highest level, moved by r²SCAN's step from its k-point to the true top, and the gap of 1.4 eV is HSE06's by our DFT code.", "With r²SCAN, VASP also relaxed the states that are stable or nearly so in a larger supercell, of 128 atoms whose images lie 16.0 Å apart, and corrected them likewise. That changed their energies by −0.13 eV at +2, −0.08 eV at +1, −0.04 eV at 0, +0.17 eV at −1 and +0.10 eV at −2. HSE06 wasn't run in that cell, and its energies at those charges are given the same changes.", "As the Fermi level rises through the gap, the defect's charge goes from +2 to 0. (+2/0) lies 0.62 eV above the valence-band top and 0.73 eV below the conduction-band bottom. It takes more than one electron at once (negative U), and there the charge +1 lies 0.18 eV higher. No negative state was found to be stable in the gap (though the crossing (0/−2) lies only 0.11 eV inside the conduction band).", "Counting from the valence-band top, the study from r²SCAN's energies, in the same gap, has (+2/0) at 0.43 eV; (0/−2) at 1.27 eV.", "At a charge of +2, it has 2 Ga at 2.04 to 2.09 Å, where As had 4 Ga at 2.45 Å (of which 2 Ga are now 3.44 to 3.50 Å away), and lies 0.8 Å off the site. At a charge of 0, it has 2 Ga at 2.05 Å, where As had 4 Ga at 2.45 Å (of which 2 Ga are now 2.99 Å away), and lies 1.1 Å off the site.", "At a charge of −2 it can rearrange, but the best such structure that was found misses being stable by 0.21 eV where it comes nearest: it has 2 Ga at 2.01 Å, where As had 4 Ga at 2.45 Å (of which 2 Ga are now 2.92 Å away), and lies 1.4 Å off the site.", "The defect's own relaxation in HSE06 gained 0.01 eV at +2, 0.01 eV at +1, 0.01 eV at 0, 0.01 eV at −1, 0.02 eV at −2, 0.35 eV at −3 and 0.13 eV at −4.", "The following capture's numbers are only for information, and aren't settled, since one of its two states isn't counted as stable. At a charge of +1 the defect can capture a hole from the valence-band top, which frees 0.80 eV. The atoms then move, by 4.3 amu^½ Å in mass-weighted distance, and give 0.46 eV to phonons, so the emission peaks at 0.35 eV. Of that relaxation, 0.05 eV is the correction for the cell's size, mostly for the ions' polarisation beyond it. The motion and its forces are only those within the cell. By the forces that set off that motion, the phonons' mean energy is 19 meV, and so the Huang–Rhys factor is 25. That makes the band 0.22 eV wide at half its height in the cold, and 0.37 eV at 300 K. The two states' parabolas cross 0.07 eV up, which is the classical barrier to capture without light. Any error in HSE06's gap passes into these energies. This capture is at the level (+2/+1), 0.80 eV above the valence-band top and 0.55 eV below the conduction-band bottom. That isn't among the levels above, since the state at a charge of +1 misses being stable by 0.18 eV where it comes nearest. In that state, with one unpaired electron and 35% of the atoms' spin on one Ga, it has 2 Ga at 2.02 to 2.09 Å, where As had 4 Ga at 2.45 Å (of which 2 Ga are now 3.10 to 3.27 Å away), and lies 0.8 Å off the site.", "The functionals r²SCAN, HSE06 and DD-RSH-CAM agree that this defect can turn positive (a donor level), but not on whether it can also turn negative (an acceptor level): in r²SCAN and DD-RSH-CAM it is stable at a charge of +2, 0 and −2; in HSE06 at +2 and 0. A level counts here however deep it is, and needn't dope the crystal. Of the levels that can be compared, (+2/0) differs most: r²SCAN, HSE06 and DD-RSH-CAM put it 32%, 46% and 40% of the way up their gaps, and differ by 14% of the gap. These results aren't independent: each hybrid starts from r²SCAN's structures and spins and tries no other charge, and r²SCAN takes HSE06's band edges.", "The remaining notes are on the crystal's structure and ground state.", "At its size, the gap in r²SCAN is typically 20 to 40% too narrow, by our tests, and can be under half the real one."]}, "run_times": {"this_property": ["Our DFT code, r²SCAN single point (2 atoms, 6×6×6 k-mesh): 3 s on 4 vCPUs (AMD EPYC).", "Our DFT code, HSE06 single point with band energies (2 atoms, 7×7×7 k-mesh, bands at 1 k-point): 8 s on 16 vCPUs (AMD EPYC).", "Our DFT code, r²SCAN single point with band energies (2 atoms, 7×7×7 k-mesh, bands at 4 k-points): 4 s on 4 vCPUs (AMD EPYC).", "Our DFT code, r²SCAN DFPT Γ-point phonons, permittivity and Born charges with their ground state (2 atoms, 8×8×8 k-mesh, further k-points of its own for the field's response): 16 s on 4 vCPUs (Intel Xeon).", "pydefect, finite-size charge corrections, 38 runs: 1 to 3 s each on 4 vCPUs, summing to 81 s.", "Its runs, timed or not, include those on the perfect crystal, and the semilocal search for the defect's structures."]}}